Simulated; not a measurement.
{"subject": "Segregation of N as an interstitial to the Σ5 (210)[001] symmetric tilt boundary of RuAl (CsCl type)", "series": ["Guests as interstitials at the Σ5 (210)[001] symmetric tilt boundary of RuAl (CsCl type), in which the guest changes", "N as an interstitial at the grain boundaries of RuAl (CsCl type), in which the boundary changes"], "method": "Plane-wave PAW r²SCAN, at a cutoff of 510 eV, with no spin–orbit coupling, zero-point energy or entropy. The periodic cell has 204 sites and one guest for every 1.19 nm² of the boundary, 8.9 Å from its images. Its size is fixed, and its second boundary, whose atoms are held, is 11.6 Å away. The learned potential PET-MAD proposed forms at the boundary from 66 starts. r²SCAN relaxed 6 of those forms, mostly the likeliest to be lowest. The perfect crystal, in a cell of 128 sites, was searched likewise. Throughout, the perfect crystal included, the guest is an added atom. It may prefer another sort of site, which isn't compared here. A guest beside a vacancy wasn't tried, and a large one may lie lower there. Relaxations ran to 0.015 eV/Å, looser than the program's default, on 3 k-points with a Gaussian smearing of 0.25 eV. Each energy is a single point on 20 k-points, at a smearing of 0.15 eV, with a search for lower electronic states, extrapolated to no smearing. In those the program solves a few k-points and interpolates to the rest, which isn't its default, and the search's trials take a coarser mesh. The other cells' meshes are about as dense. The other methods are such single points on r²SCAN's lowest structures, scaled to their own volume of RuAl: PBEsol (480 eV, lengths × 0.9975) and RPBE (480 eV, lengths × 1.0131). Neighbours are an element's atoms up to 1.25 times as far as its nearest. A segregation energy is a form's energy less that of the guest's lowest form in the perfect crystal, so a negative one means that the boundary binds it. Whether the guest would dissolve or precipitate isn't tested.", "known_errors": "In our tests on 6 cases in conducting compounds, twice the area moved the lowest segregation energy by 0.03 eV on average (3% of the mean size, and at most 0.05 eV), and the change in the work of separation by 0.02 eV on average (2% of the mean size, and at most 0.03 eV). Harder searches on other potentials found a form over 0.05 eV lower, in the bulk or at the boundary, in 1 of 20 random cases, and on the faces in 1 of 20. The wider cells were of NiAl, RuAl and TiN, the searches were in those, ZrN and TaN, and neither had a silicide or an antisite. An added guest in a conducting compound has many forms. ", "lab_check": "Too few measurements could be compared to pass or fail our segregation energies in conducting compounds. Against the only one, a loosely measured free energy in NiAl, r²SCAN bound the guest too strongly, by 438% of the measured size.", "clean_boundary": {"method": "r²SCAN", "crystal": "CsCl type", "sigma": 5, "disorientation_deg": 36.87, "energy_J_m2": 1.198, "excess_volume_A": 0.22, "work_of_separation_J_m2": 3.83, "roomiest_hole_radius_A": 2.08, "roomiest_hole_radius_in_the_bulk_A": 1.67, "repeat_in_coincidence_cells": 2, "found_by": "A search of 1,671 trials on interatomic potentials, ranked by the learned PET-MAD, varied the grains' slide, the boundary's number of atoms and its repeat, at the crystal's composition. r²SCAN relaxed the lowest candidates, and this is the lowest of those that ended soundly, or the simplest that ties with it."}, "in_the_perfect_crystal": [{"form": "interstitial", "r²SCAN": {"nearest_site_of_the_clean_cell_A": 1.49, "guest_to_neighbours_A": {"Al": [1.83, 1.83], "Ru": [2.1, 2.1, 2.1, 2.1]}, "guest_Voronoi_volume_A3": 8.0, "largest_move_of_the_host_A": 0.33, "guest_Bader_charge_e": -1.75}}], "at_the_boundary": [{"form": "interstitial, 3.3 Å from the plane", "such_places_per_nm2": 2.51, "r²SCAN": {"nearest_site_of_the_clean_cell_A": 1.54, "guest_to_neighbours_A": {"Al": [1.87, 1.9], "Ru": [2.08, 2.08, 2.13, 2.13]}, "guest_Voronoi_volume_A3": 8.4, "largest_move_of_the_host_A": 0.36, "guest_Bader_charge_e": -1.73, "segregation_energy_eV": -0.13}}, {"form": "interstitial, 2.7 Å from the plane", "such_places_per_nm2": 2.51, "r²SCAN": {"nearest_site_of_the_clean_cell_A": 1.48, "guest_to_neighbours_A": {"Al": [1.86, 1.91], "Ru": [2.07, 2.07, 2.14, 2.14]}, "guest_Voronoi_volume_A3": 8.5, "largest_move_of_the_host_A": 0.38, "guest_Bader_charge_e": -1.71, "segregation_energy_eV": -0.02}}, {"form": "interstitial, 0.9 Å from the plane", "such_places_per_nm2": 2.51, "r²SCAN": {"nearest_site_of_the_clean_cell_A": 1.82, "guest_to_neighbours_A": {"Ru": [1.93, 1.94, 1.98, 1.98], "Al": [2.44, 2.44]}, "guest_Voronoi_volume_A3": 9.4, "largest_move_of_the_host_A": 0.18, "guest_Bader_charge_e": -1.19, "segregation_energy_eV": -0.01}}, {"form": "interstitial, 0.4 Å from the plane", "such_places_per_nm2": 2.51, "r²SCAN": {"nearest_site_of_the_clean_cell_A": 1.88, "guest_to_neighbours_A": {"Ru": [1.99, 1.99, 2.06, 2.37], "Al": [2.06, 2.06]}, "guest_Voronoi_volume_A3": 9.4, "largest_move_of_the_host_A": 0.2, "guest_Bader_charge_e": -1.41, "segregation_energy_eV": -0.01}}, {"form": "interstitial, 0.3 Å from the plane", "such_places_per_nm2": 2.51, "r²SCAN": {"nearest_site_of_the_clean_cell_A": 1.99, "guest_to_neighbours_A": {"Al": [2.0, 2.0, 2.1, 2.1], "Ru": [2.3, 2.46, 2.52]}, "guest_Voronoi_volume_A3": 9.1, "largest_move_of_the_host_A": 0.31, "guest_Bader_charge_e": -2.12, "segregation_energy_eV": 0.17}}, {"form": "interstitial, on the plane", "such_places_per_nm2": 2.51, "r²SCAN": {"nearest_site_of_the_clean_cell_A": 1.93, "guest_to_neighbours_A": {"Ru": [2.03, 2.03, 2.04, 2.14], "Al": [2.31, 2.31, 2.54, 2.55]}, "guest_Voronoi_volume_A3": 9.3, "largest_move_of_the_host_A": 0.16, "guest_Bader_charge_e": -1.29, "segregation_energy_eV": 0.35}}], "lowest_form": {"segregation_energy_eV": {"r²SCAN": -0.13, "PBEsol": -0.16, "RPBE": -0.13}, "agreement": "The methods agree on the sign. In r²SCAN, PBEsol and RPBE the boundary binds the guest. They span 0.03 eV, or 19% of the largest."}, "cohesion": {"method": "The cell is parted at the weakest cut that was found for the clean boundary (others may be as weak) by 13 Å of vacuum, with a dipole correction, and relaxed. The change in the work of separation is the guest's energy on the faces less that in its lowest form at the boundary (Rice and Wang's measure), so a positive one strengthens it and a negative one embrittles it. This is ideal brittle parting, with no plasticity, and it matters only as far as the guest gathers there. r²SCAN relaxed 8 of the potential's forms on the faces.", "lab_check": "Too few measurements could be compared to pass or fail our changes to cohesion in conducting compounds. r²SCAN had the right sign for 0 of 2 guests that mechanical tests find to strengthen NiAl's boundaries, or for 2 of 2 with the guest left where the cut finds it. No other compound was checked.", "doubts": ["Some of these results are doubtful; see the notes after them."], "with_the_guest_in_its_lowest_form_on_or_just_under_either_face": {"form": "added, 0.3 Å beyond the outermost plane of a face that ends in Al", "r²SCAN": {"guest_to_neighbours_A": {"Ru": [1.85, 1.85], "Al": [2.0]}, "largest_move_of_the_host_A": 0.22, "guest_Bader_charge_e": -1.18, "change_in_work_function_eV": 0.05, "segregation_energy_eV": -1.21}, "change_in_work_of_separation_eV_per_guest": {"r²SCAN": -1.08, "PBEsol": -1.18, "RPBE": -1.29}, "at_this_coverage": {"r²SCAN": {"J_m2": -0.14, "percent_of_the_clean_work": -3.8}}, "agreement": "The methods agree on the sign. In r²SCAN, PBEsol and RPBE it lowers the work of separation of the boundary. They span 0.21 eV, or 16% of the largest."}, "with_the_guest_left_where_that_cut_finds_it": "That cut misses the guest, which stays 3.8 Å under a face.", "notes_on_the_results": {"doubts": ["In r²SCAN, on the faces, the cell without the guest is magnetic, which may be an artefact."]}}, "structure": {"about": "The lowest form at the boundary, relaxed in r²SCAN, in Å, from the guest outwards. The boundary is normal to z.", "cell": [[8.949, 0.0, 0.0], [0.0, 13.341, 0.0], [0.0, 0.0, 23.119]], "atoms": "N 0.00 0.00 0.00; Al 0.00 0.53 1.79; Al 0.00 -0.75 -1.74; Ru -1.49 1.25 -0.73; Ru 1.50 1.25 -0.73; Ru 1.50 -1.39 0.57; Ru -1.51 -1.39 0.57; Ru 0.00 -2.05 2.61; Al 0.00 3.34 -0.17; Al 0.00 -3.38 -0.30; Al 3.00 0.56 1.49; Al -3.00 0.56 1.49; Al 0.00 1.95 -2.79; Al 3.00 -0.68 -1.57; Al -3.00 -0.68 -1.57; Ru 1.49 2.68 1.83; Ru -1.49 2.68 1.83; Ru -1.50 -2.68 -2.21; Ru 1.50 -2.68 -2.21; Ru -1.51 0.00 -3.56; Ru 1.51 0.00 -3.56; Ru 1.50 0.23 3.89; Ru -1.51 0.23 3.89; Al 0.00 2.25 3.70; Ru 3.02 -2.01 2.55; Ru -3.02 -2.01 2.55; Al 2.99 3.32 -0.19; Al -2.99 3.32 -0.19; Al 2.99 -3.36 -0.29; Al -2.99 -3.36 -0.29; Al -3.00 1.95 -2.75; Al 3.00 1.95 -2.75; Ru -1.50 -3.97 1.68; Ru 1.50 -3.97 1.68; Al 0.00 -1.97 -4.22; Ru 4.47 1.23 -0.69; Ru 4.47 -1.38 0.56; Ru 1.49 3.94 -2.15; Ru -1.49 3.94 -2.15; Al 0.00 -1.59 4.96; Al 2.99 2.20 3.67; Al -2.99 2.20 3.67; Al 0.00 4.74 2.35; Al 0.00 -4.72 -2.81; Al -2.99 -1.97 -4.20; Al 2.99 -1.97 -4.20; Ru 4.47 2.69 1.82; Al 0.00 0.70 -5.53; Ru 1.49 5.35 0.48; Ru -1.49 5.35 0.48; Ru 1.49 -5.38 -0.82; Ru -1.49 -5.38 -0.82; Ru 4.47 -2.67 -2.21; Ru -1.49 2.63 -4.80; Ru 1.49 2.63 -4.80; Ru -4.47 0.00 -3.54; Al 0.00 -4.60 3.54; Ru 4.47 0.20 3.87; Al -2.98 -1.60 4.95; Al 2.98 -1.60 4.95; Al 2.98 4.74 2.36; Al -2.98 4.74 2.36; Al 0.00 0.98 6.05; Al 0.00 5.98 -1.55; Al 0.00 -6.07 1.21; Ru 4.47 -3.99 1.69; Al 0.00 4.66 -4.15; Al -2.99 -4.72 -2.81; Al 2.99 -4.72 -2.81; Al -2.99 0.71 -5.53; Al 2.99 0.71 -5.53; Ru 4.47 3.96 -2.16; Ru 1.50 3.04 5.41; Ru -1.50 3.04 5.41; Ru -1.49 -4.00 -4.79; Ru 1.49 -4.00 -4.79; Al -2.98 -4.60 3.55; Al 2.98 -4.60 3.55; Ru 1.49 -1.28 -6.27; Ru -1.49 -1.28 -6.27; Ru -1.49 -3.68 5.30; Ru 1.49 -3.68 5.30; Al 2.99 0.98 6.05; Al -2.99 0.98 6.05; Al -2.98 5.98 -1.55; Al 2.98 5.98 -1.55; Al 2.98 -6.08 1.21; Al -2.98 -6.08 1.21; Al -2.98 4.66 -4.14; Al 2.98 4.66 -4.14; Ru 4.47 5.35 0.48; Ru 1.49 -0.97 6.80; Ru -1.49 -0.97 6.80; Ru 4.47 -5.38 -0.82; Ru -4.47 2.64 -4.80; Al 0.00 5.08 4.95; Al 0.00 3.30 -6.62; Al 0.00 -3.36 -6.62; Ru 4.47 3.04 5.40; Ru 1.49 6.67 3.51; Ru -1.49 6.67 3.51; Ru -4.47 -4.00 -4.79; Ru -1.49 6.65 -3.54; Ru 1.49 6.65 -3.55; Al 2.98 5.08 4.95; Al -2.99 5.08 4.95; Ru 4.47 -1.28 -6.27; Ru 4.47 -3.68 5.29; Al 0.00 -3.01 7.37; Al -2.98 3.30 -6.62; Al 2.98 3.30 -6.62; Al -2.98 -3.36 -6.62; Al 2.98 -3.36 -6.62; Al 0.00 -0.37 -8.01; Al 0.00 -5.95 -5.54; Ru 4.47 -0.97 6.79; Al 0.00 -5.66 6.05; Al 0.00 3.71 7.43; Ru -1.49 5.34 -6.20; Ru 1.49 5.34 -6.20; Ru -1.49 1.70 8.04; Ru 1.49 1.70 8.04; Ru 1.49 1.71 -8.06; Ru -1.49 1.71 -8.06; Al -2.98 -3.01 7.37; Al 2.98 -3.01 7.37; Al -2.98 -0.37 -8.01; Al 2.98 -0.37 -8.01; Al -2.98 -5.95 -5.54; Al 2.98 -5.95 -5.54; Ru 4.47 -6.67 3.51; Ru -4.47 6.65 -3.55; Al 0.00 -0.27 8.78; Al -2.98 -5.66 6.05; Al 2.98 -5.66 6.05; Al 2.99 3.71 7.43; Al -2.99 3.71 7.43; Ru 1.49 5.74 6.79; Ru -1.49 5.74 6.79; Al -2.98 -0.27 8.77; Al 2.99 -0.27 8.77; Ru -4.47 5.34 -6.20; Ru 4.47 1.70 8.04; Ru 4.47 1.71 -8.06; Ru 1.49 -5.15 -7.72; Ru -1.49 -5.15 -7.72; Ru 0.00 -2.97 -9.03; Ru 1.49 -4.98 8.03; Ru -1.49 -4.98 8.03; Ru -1.49 -2.32 9.37; Ru 1.49 -2.32 9.37; Al 0.00 3.63 -9.22; Ru 4.47 5.75 6.78; Ru -2.98 -2.97 -9.03; Ru 2.98 -2.97 -9.03; Ru 1.49 -1.00 -9.86; Ru -1.49 -1.00 -9.86; Al 0.00 6.20 -7.93; Al 0.00 2.37 10.02; Ru 4.47 -5.15 -7.72; Al -2.98 3.63 -9.22; Al 2.98 3.63 -9.22; Al 0.00 1.10 -10.34; Ru -4.47 -4.98 8.03; Ru 1.49 4.40 9.40; Ru -1.49 4.40 9.40; Al -2.98 6.20 -7.93; Al 2.98 6.20 -7.93; Ru -4.47 -2.32 9.37; Al -2.98 2.37 10.02; Al 2.98 2.37 10.02; Al 2.98 1.10 -10.34; Al -2.98 1.10 -10.34; Ru -1.49 0.39 10.76; Ru 1.49 0.39 10.76; Ru 4.47 -1.00 -9.86; Al 0.00 -4.31 10.01; Al 0.00 6.42 8.84; Al -2.98 -4.31 10.01; Al 2.98 -4.31 10.01; Ru 4.47 4.40 9.40; Al 2.98 6.42 8.84; Al -2.98 6.42 8.84; Ru 1.49 5.68 -9.76; Ru -1.49 5.68 -9.76; Al 0.00 -1.64 11.28; Al 0.00 -5.53 -10.12; Ru 1.49 3.02 -11.08; Ru -1.49 3.02 -11.08; Ru -4.47 0.39 10.76; Ru 1.49 -3.61 -11.00; Ru -1.49 -3.61 -11.00; Al -2.98 -1.64 11.28; Al 2.98 -1.64 11.28; Al -2.98 -5.53 -10.12; Al 2.98 -5.53 -10.12; Ru 4.47 5.68 -9.76; Ru -4.47 3.02 -11.08; Ru -4.47 -3.61 -11.00; Al 0.00 5.05 11.35; Ru -1.49 -6.21 10.87; Ru 1.49 -6.21 10.87; Al 2.98 5.05 11.36; Al -2.98 5.05 11.36; Ru -4.47 -6.21 10.87"}, "run_times": ["relaxations with the learned potential PET-MAD, which propose the guest's sites, 3 runs (128 to 204 atoms): 101 to 409 s each on 16 vCPUs (AMD EPYC).", "r²SCAN relaxation, 2 runs (128 to 129 atoms): 128 to 190 s each on 8 vCPUs (AMD EPYC).", "r²SCAN single point, with a search for lower electronic states, in the DFT code, 12 runs (128 to 205 atoms): 37 to 308 s each on one H200.", "PBEsol stresses of the perfect crystal, for its lattice, in the DFT code (2 atoms): 5 s on 16 vCPUs (AMD EPYC).", "PBEsol single point, with a search for lower electronic states, in the DFT code (129 atoms): 23 s on one H100.", "PBEsol single point, with a search for lower electronic states, in the DFT code, 5 runs (128 to 205 atoms): 22 to 47 s each on one H200.", "RPBE stresses of the perfect crystal, for its lattice, in the DFT code (2 atoms): 5 s on 16 vCPUs (AMD EPYC).", "RPBE single point, with a search for lower electronic states, in the DFT code, 5 runs (129 to 205 atoms): 22 to 60 s each on one H200.", "RPBE single point, with a search for lower electronic states, in the DFT code (128 atoms): 24 s on one H100.", "r²SCAN relaxation, 8 runs (204 to 205 atoms): 216 to 1,605 s each on 16 vCPUs (AMD EPYC).", "r²SCAN relaxation, 10 runs (204 to 205 atoms): 11 to 119 s each on one H200.", "r²SCAN single point, with a search for lower electronic states, in the DFT code (204 atoms): 1,039 s on 16 vCPUs (AMD EPYC).", "PBEsol single point, with a search for lower electronic states, in the DFT code (204 atoms): 635 s on 16 vCPUs (AMD EPYC).", "RPBE single point, with a search for lower electronic states, in the DFT code (204 atoms): 667 s on 16 vCPUs (AMD EPYC)."]}